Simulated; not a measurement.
{"material": "amorphous SiO₂/largely crystalline HfO₂ with an oxide layer of Tb, at 10.9×10¹⁴ cations/cm²", "family": "thinner and thicker dipole layers between amorphous silica and largely crystalline hafnia", "design": {"dopant": "Tb", "codopant": null, "share": 50, "cations": 12}, "added_cations_1e14_per_cm2": {"Tb": 10.88}, "method": "Learned potentials made this structure. NEP89 quenched the two films, and PET-MAD relaxed them, and then, with every mass set to 25 u, melted the middle of the stack at 5000 K, held it at 3200 K for 4.5 ps, cooled it to 1400 K in 9 ps and then to 100 K, and relaxed it. r²SCAN in our DFT code at 500 eV (PAW, Γ point, dipole correction) then relaxed it for up to 12 steps, towards 0.12 eV/Å. Atoms tagged 0 stayed where the potentials put them, and those tagged 2 moved as one body. The undoped stacks' and crystalline oxides' values were calculated beforehand in our DFT code, with the same PAW files. A threshold shift is the vacuum step of a blank, which is the same stack with a layer of HfO₂, less this stack's. The learned potential is poor for open 4f shells, so it melted Y in place of Tb, and only the DFT relaxation tells the two apart. There Tb is trivalent, with its 4f electrons held in the core, so their levels are left out of the gap. The blank's layer has as many cations as this one. What HSE06 adds to the blank is taken from a blank with eight. No cell was tested for whether bonds still join the silica to the hafnia.", "check_against_measurements": "At this dose the method failed its check. With La, Al and Y, mean shifts from the blank were 0.37 V off, where predicting no shift gives 0.29, though the three came out in the measured order. From the stack with no layer, which wasn't the check's zero, they were 0.20 V off. The measured values were interpolated or scaled from other doses, and the other elements and quantities are unchecked at this one. No measured shift was compared for Tb.", "limits": "There is no silicon channel, gate metal or fixed charge, and the layer was put at the interface by hand. The potentials have no explicit long-range electrostatics. PET-MAD's energies favour large dipoles more than r²SCAN's do, so it probably exaggerates differences between layers. The slab's free faces can set its gap. The melt's height is fixed by an assumed volume for each oxide, which the added thickness mostly repeats.", "note": "This is one small glass. Its step scatters from glass to glass by 0.6 to 1.2 V, depending on the layer, so only the mean of many is a prediction. A state's shares are as our DFT code divides it among the atoms, and another division would give other shares.", "caution": "Some of these results are doubtful; see the notes after them.", "zero_of_the_shifts": "The blank only adds HfO₂ to HfO₂, which should shift nothing, yet its vacuum step lies 0.41 ± 0.05 V from that of the stack with no layer, for an unknown cause. So the zero of these shifts is unsure by about that much, and those from the blank were mostly more negative than the measured ones.", "threshold_shift_of_all_cells_V": {"mean": -0.633, "standard_error": 0.089, "cells": 128, "mean_from_the_stack_with_no_layer": -0.223}, "r2SCAN": {"vacuum_step_hafnia_less_silica_eV": -1.833, "slab_gap_eV": 3.916, "highest_filled_state_shares": {"O": 0.95, "Si": 0.02, "Hf": 0.0, "Tb": 0.03}, "lowest_empty_state_shares": {"O": 0.4, "Si": 0.0, "Hf": 0.59, "Tb": 0.01}, "threshold_shift_V": 0.077, "largest_force_left_eV_per_angstrom": 0.086, "dopants": {"Tb": {"effective_coordination_number": 5.19, "oxygen_bond_angstrom": 2.275, "share_of_its_oxygens_on_Si": 0.4, "share_of_its_oxygens_on_Hf": 0.58}}, "Si_O_Si_bridges": 40, "oxygens_on_one_Si": 16, "O_O_bonds": 0}, "structure_from_the_learned_potentials": {"cell_angstrom": [10.5, 10.5, 31.0], "elements": "O Si O Si O O O O O O Si O Si O O O O Si O Si O O O Si O O Si O O O O Si Si Si O O Si O Si O O O O O O O Si Si Si O Si O Si Si O Si O O O O Si O Si Si O O O O O O Si O O Hf O O Hf Hf Hf Hf O Hf O O Hf O Hf Hf Hf Hf O Hf O O O Hf O O Hf Hf O O O O O O O O O O O Hf Hf O O O O O Hf O Hf Hf O Hf Hf O O O Hf O O O O O O O Hf O O O O O O O O Tb O O O O O O O O Tb O Tb O O Tb Tb O O O Tb Tb Tb O Tb Tb Tb O O Tb", "tags": "011100111010010010100100011001100000111000110001110100000111101111111011211212222112122221111221122112222122121211212221211211122221121111121211111111111111111111111111111111", "positions_angstrom": [[3.092, 1.121, 7.829], [0.509, 9.576, 10.449], [5.17, 5.918, 10.193], [6.78, 8.449, 11.366], [2.183, 6.984, 6.038], [3.866, 6.94, 8.079], [2.034, 2.173, 9.961], [10.045, 8.529, 9.658], [4.136, 6.859, 16.596], [9.058, 6.115, 8.747], [4.452, 10.096, 18.3], [5.565, 9.463, 7.671], [1.804, 0.98, 8.795], [0.19, 6.396, 10.898], [3.583, 2.873, 6.015], [0.832, 9.074, 6.676], [10.212, 0.328, 10.921], [8.568, 6.41, 7.237], [1.85, 10.065, 9.616], [7.041, 9.083, 8.232], [3.903, 4.361, 8.312], [1.268, 8.725, 11.695], [1.005, 6.893, 8.35], [4.42, 4.039, 6.798], [9.868, 6.897, 6.347], [7.347, 6.909, 11.194], [6.013, 1.767, 11.643], [9.535, 0.22, 5.668], [8.294, 2.97, 8.298], [6.422, 5.079, 17.681], [3.305, 9.97, 19.568], [8.001, 0.454, 6.201], [0.483, 0.132, 6.403], [3.167, 1.306, 6.224], [6.786, 10.088, 5.463], [8.024, 4.979, 6.614], [2.242, 5.031, 11.67], [7.145, 4.35, 10.253], [7.129, 4.108, 13.559], [7.524, 7.674, 7.479], [7.779, 2.079, 6.022], [0.487, 0.898, 7.85], [6.958, 9.04, 9.829], [1.002, 4.217, 12.395], [7.997, 10.326, 7.73], [5.934, 3.531, 7.005], [3.774, 6.914, 6.434], [8.072, 3.057, 9.911], [7.377, 5.055, 16.367], [2.512, 9.644, 14.433], [7.532, 3.424, 6.946], [2.163, 6.416, 12.609], [3.947, 5.738, 9.185], [5.308, 9.598, 6.074], [4.627, 8.132, 5.722], [0.841, 7.464, 6.826], [4.285, 0.281, 5.656], [7.205, 1.77, 10.543], [2.622, 5.62, 10.178], [2.524, 1.329, 12.335], [3.141, 2.341, 11.214], [4.343, 5.45, 5.97], [10.291, 6.93, 9.431], [6.486, 5.565, 11.067], [9.468, 3.171, 10.604], [10.224, 7.171, 13.365], [5.534, 6.514, 19.752], [3.364, 3.849, 11.785], [4.661, 2.011, 10.772], [1.712, 0.873, 5.592], [0.777, 7.234, 12.183], [5.224, 8.481, 11.846], [3.893, 3.125, 23.53], [9.775, 10.158, 17.859], [2.766, 4.92, 21.852], [9.093, 8.371, 25.485], [1.481, 8.261, 20.064], [10.39, 3.12, 25.113], [2.479, 8.372, 24.012], [5.142, 3.12, 25.114], [6.614, 10.12, 23.722], [6.922, 8.25, 20.089], [2.873, 3.291, 19.821], [9.142, 6.619, 23.527], [9.386, 10.159, 21.419], [9.093, 1.373, 25.484], [10.39, 6.62, 25.112], [10.391, 10.119, 25.114], [7.727, 1.37, 24.009], [1.427, 4.75, 20.116], [8.0, 8.301, 21.862], [4.232, 3.124, 21.322], [5.112, 1.033, 18.323], [9.142, 10.119, 23.527], [3.844, 8.373, 25.488], [6.814, 4.887, 20.226], [8.164, 6.589, 19.822], [3.844, 4.877, 25.489], [2.478, 4.873, 24.013], [4.146, 6.587, 21.403], [2.901, 6.436, 19.746], [1.034, 4.87, 25.535], [3.844, 1.374, 25.487], [9.094, 4.872, 25.486], [1.365, 6.622, 23.724], [9.823, 1.071, 13.75], [9.144, 3.121, 23.526], [6.287, 8.37, 25.533], [0.035, 8.378, 21.588], [6.615, 3.12, 23.724], [0.21, 3.032, 19.694], [5.141, 10.12, 25.114], [10.29, 3.022, 17.522], [8.05, 1.374, 21.818], [6.286, 1.37, 25.535], [5.319, 4.901, 21.718], [1.365, 3.121, 23.726], [1.365, 10.122, 23.725], [7.728, 4.87, 24.009], [8.132, 3.369, 19.842], [2.477, 1.372, 24.013], [9.439, 6.586, 21.484], [0.279, 9.997, 19.699], [7.727, 8.371, 24.01], [4.185, 10.192, 21.509], [8.058, 9.988, 19.822], [5.352, 8.5, 21.364], [3.893, 10.122, 23.529], [5.141, 6.62, 25.113], [6.614, 6.62, 23.722], [3.894, 6.623, 23.529], [7.994, 4.947, 21.905], [10.443, 9.735, 15.957], [1.036, 8.371, 25.537], [7.254, 9.45, 15.231], [0.014, 4.771, 21.605], [9.395, 2.996, 21.402], [0.305, 6.726, 15.827], [0.933, 4.744, 18.063], [1.036, 1.37, 25.537], [2.844, 1.318, 21.813], [6.286, 4.869, 25.535], [2.787, 8.359, 21.757], [0.333, 6.58, 19.928], [0.066, 1.302, 21.543], [9.999, 6.538, 17.825], [1.203, 8.206, 18.055], [8.884, 4.555, 16.841], [8.733, 8.434, 17.54], [7.563, 6.605, 15.83], [6.733, 2.611, 12.94], [6.688, 4.182, 15.15], [5.631, 0.494, 12.56], [0.904, 1.237, 17.599], [1.609, 1.356, 19.883], [8.712, 4.327, 13.563], [9.119, 8.142, 15.05], [3.908, 9.552, 16.9], [5.485, 3.47, 19.692], [6.892, 1.561, 19.472], [1.015, 0.872, 15.091], [8.793, 1.421, 17.824], [7.816, 9.163, 12.401], [5.331, 1.263, 21.193], [2.281, 8.18, 16.144], [3.633, 9.771, 12.556], [0.11, 2.122, 11.944], [5.727, 9.029, 18.589], [6.044, 8.213, 16.51], [4.3, 5.442, 18.147], [7.674, 0.341, 13.635], [6.23, 5.084, 12.616], [0.511, 3.083, 15.631], [0.059, 4.93, 14.378]]}, "structure_after_r2SCAN": {"cell_angstrom": [10.5, 10.5, 31.0], "elements": "O Si O Si O O O O O O Si O Si O O O O Si O Si O O O Si O O Si O O O O Si Si Si O O Si O Si O O O O O O O Si Si Si O Si O Si Si O Si O O O O Si O Si Si O O O O O O Si O O Hf O O Hf Hf Hf Hf O Hf O O Hf O Hf Hf Hf Hf O Hf O O O Hf O O Hf Hf O O O O O O O O O O O Hf Hf O O O O O Hf O Hf Hf O Hf Hf O O O Hf O O O O O O O Hf O O O O O O O O Tb O O O O O O O O Tb O Tb O O Tb Tb O O O Tb Tb Tb O Tb Tb Tb O O Tb", "tags": "011100111010010010100100011001100000111000110001110100000111101111111011211212222112122221111221122112222122121211212221211211122221121111121211111111111111111111111111111111", "positions_angstrom": [[3.092, 1.121, 7.829], [0.488, 9.58, 10.436], [5.142, 5.934, 10.229], [6.923, 8.32, 11.314], [2.183, 6.984, 6.038], [3.866, 6.94, 8.079], [1.988, 2.155, 9.976], [10.028, 8.533, 9.637], [4.481, 6.491, 16.216], [9.058, 6.115, 8.747], [4.991, 9.924, 17.823], [5.565, 9.463, 7.671], [1.804, 0.98, 8.795], [0.239, 6.334, 10.803], [3.583, 2.873, 6.015], [0.832, 9.074, 6.676], [10.218, 0.355, 10.888], [8.568, 6.41, 7.237], [1.869, 10.059, 9.632], [7.041, 9.083, 8.232], [3.903, 4.361, 8.312], [1.234, 8.676, 11.651], [1.005, 6.893, 8.35], [4.42, 4.039, 6.798], [9.868, 6.897, 6.347], [7.472, 6.799, 11.007], [5.965, 1.609, 11.534], [9.535, 0.22, 5.668], [8.294, 2.97, 8.298], [6.988, 4.966, 17.413], [3.879, 9.793, 19.114], [8.001, 0.454, 6.201], [0.483, 0.132, 6.403], [3.167, 1.306, 6.224], [6.786, 10.088, 5.463], [8.024, 4.979, 6.614], [2.313, 4.984, 11.601], [6.98, 4.254, 10.124], [7.282, 3.903, 13.366], [7.524, 7.674, 7.479], [7.779, 2.079, 6.022], [0.487, 0.898, 7.85], [6.96, 9.029, 9.825], [1.056, 4.164, 12.226], [7.997, 10.326, 7.73], [5.934, 3.531, 7.005], [3.774, 6.914, 6.434], [7.971, 2.998, 9.866], [7.84, 4.901, 16.046], [2.876, 9.441, 14.064], [7.532, 3.424, 6.946], [2.212, 6.369, 12.542], [3.947, 5.738, 9.185], [5.308, 9.598, 6.074], [4.627, 8.132, 5.722], [0.841, 7.464, 6.826], [4.285, 0.281, 5.656], [7.088, 1.683, 10.38], [2.622, 5.598, 10.131], [2.408, 1.35, 12.424], [3.051, 2.29, 11.256], [4.343, 5.45, 5.97], [10.281, 6.937, 9.4], [6.514, 5.517, 10.988], [9.319, 3.146, 10.628], [10.205, 6.963, 13.185], [6.124, 6.369, 19.304], [3.442, 3.805, 11.737], [4.513, 1.757, 10.803], [1.712, 0.873, 5.592], [0.812, 7.15, 12.078], [5.393, 8.24, 11.866], [4.526, 2.94, 23.044], [10.346, 9.977, 17.504], [3.372, 4.714, 21.376], [9.727, 8.186, 24.998], [2.08, 8.092, 19.639], [11.024, 2.935, 24.626], [3.112, 8.188, 23.525], [5.776, 2.936, 24.628], [7.247, 9.936, 23.236], [7.548, 8.086, 19.584], [3.511, 3.181, 19.28], [9.776, 6.435, 23.04], [10.007, 10.004, 20.956], [9.726, 1.188, 24.998], [11.024, 6.435, 24.626], [11.025, 9.935, 24.627], [8.361, 1.186, 23.522], [1.999, 4.574, 19.687], [8.606, 8.104, 21.369], [4.836, 2.944, 20.834], [5.609, 0.88, 17.778], [9.776, 9.934, 23.041], [4.478, 8.189, 25.001], [7.402, 4.712, 19.712], [8.783, 6.406, 19.331], [4.477, 4.692, 25.002], [3.111, 4.689, 23.526], [4.774, 6.428, 20.916], [3.497, 6.24, 19.293], [1.668, 4.686, 25.048], [4.477, 1.189, 25.001], [9.727, 4.687, 24.999], [1.999, 6.438, 23.237], [9.904, 0.762, 13.706], [9.777, 2.936, 23.04], [6.92, 8.185, 25.046], [0.642, 8.208, 21.14], [7.249, 2.935, 23.237], [0.817, 2.854, 19.275], [5.775, 9.935, 24.627], [10.802, 2.828, 17.12], [8.659, 1.204, 21.339], [6.92, 1.185, 25.049], [5.916, 4.714, 21.217], [1.998, 2.936, 23.239], [1.998, 9.938, 23.238], [8.362, 4.686, 23.523], [8.741, 3.203, 19.314], [3.111, 1.187, 23.526], [10.028, 6.402, 21.017], [0.905, 9.844, 19.292], [8.361, 8.186, 23.523], [4.812, 10.011, 21.025], [8.689, 9.829, 19.356], [5.983, 8.35, 20.885], [4.526, 9.937, 23.042], [5.775, 6.435, 24.626], [7.247, 6.435, 23.236], [4.527, 6.439, 23.042], [8.593, 4.759, 21.408], [11.022, 9.511, 15.658], [1.669, 8.186, 25.05], [7.5, 9.301, 15.089], [0.607, 4.581, 21.175], [9.977, 2.821, 20.918], [0.766, 6.594, 15.476], [1.451, 4.562, 17.633], [1.669, 1.185, 25.05], [3.478, 1.171, 21.33], [6.92, 4.685, 25.048], [3.416, 8.173, 21.295], [0.958, 6.392, 19.532], [0.683, 1.14, 21.096], [10.517, 6.381, 17.473], [1.694, 8.026, 17.669], [9.376, 4.39, 16.372], [9.26, 8.277, 17.209], [8.024, 6.412, 15.453], [6.64, 2.484, 12.805], [6.963, 4.008, 14.983], [5.73, 0.274, 12.391], [1.449, 1.106, 17.174], [2.231, 1.19, 19.404], [8.887, 3.847, 13.305], [9.431, 8.171, 14.827], [4.408, 9.25, 16.496], [6.088, 3.261, 19.21], [7.462, 1.37, 18.93], [1.426, 0.714, 14.646], [9.346, 1.24, 17.404], [7.99, 9.005, 12.321], [5.947, 1.069, 20.682], [2.667, 7.918, 15.696], [3.771, 9.613, 12.16], [-0.033, 2.165, 12.014], [6.288, 8.905, 18.158], [6.293, 7.865, 16.135], [4.749, 5.059, 17.762], [7.748, 0.221, 13.529], [6.443, 5.037, 12.562], [0.892, 2.91, 15.205], [0.166, 4.824, 14.218]]}, "notes_on_the_results": {"known_limit": "Where our DFT code holds a lanthanide's 4f shell in the core, it uses pslibrary's PAW files with an added f projector. That projector was set by agreement with VASP, so a repeat in VASP isn't wholly independent. "}, "run_times": ["melt and quench of 2 cells with the learned potential PET-MAD, 64 runs (174 atoms): 2,714 to 5,619 s each on 4 vCPUs (AMD EPYC, Intel Xeon).", "r²SCAN relaxation in our DFT code, 128 runs (174 atoms): 144 to 793 s each on 16 vCPUs (AMD EPYC, Intel Xeon).", "HSE06 single point in our DFT code, 4 runs (174 atoms): 538 to 1,112 s each on 16 vCPUs (AMD EPYC, Intel Xeon)."]}